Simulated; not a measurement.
{"formula": "VCoIr2", "space_group": "P4/mmm", "property": "orbital make-up of the electronic states", "method": {"name": "r²SCAN, with Löwdin's projections of the states", "program": "our DFT code", "known_error": "In our tests on 61 crystals, our DFT code and VASP agreed within 0.05 eV on a centre and 1 point on a share nine times in ten, but another choice of orbitals often changes a share by 10 to 60% of itself, and typically moves a centre by 0.1 eV, or by 0.3 for an early metal's d and 0.7 for a metal's p."}, "notes": ["Our DFT code projects the states on free atoms' orbitals, made orthogonal by Löwdin's method, and our own script averages over energy, so counts and shares are approximate.", "A shell's centre is the mean energy of the middle 80% of its filled states, over all its element's atoms, and its marks are the means around their 10% and 90% points. Its count includes its share of the bonds, so a formally empty shell has one too.", "Energies are from the Fermi level, and states are counted down to −12 eV, or −17 for V 3d. A shell may have gaps between its marks, so its centre is a mean and needn't be a level. Weight in a distant band can pull a mark far out, and the centre too.", "Densities of states are of both spins, and are converged to about 5%, except beside narrow peaks and in dips. Those at the Fermi level are averaged over about 0.1 eV, so beside a steep edge they take in its tail.", "The rest of the states lies in shells that aren't named, such as most elements' outer s, or in no orbital, as between the atoms. Most metals' empty p shells aren't projected on, so their neighbours' counts and shares take in part of that weight.", "These states are calculated without spin–orbit coupling, which would split Ir 5d.", "The remaining notes are on the crystal's structure and ground state.", "r²SCAN puts the magnetic metals Cr, Fe and Co too low in energy beside many of their compounds, so one that has been made can seem unstable, most of all where that element is among its competing phases.", "r²SCAN can give a metal moments that are too large, or that the real one lacks, and can choose the wrong order."], "structure": {"cell": {"a": 3.788, "c": 3.61}, "sites": [["V", "1a", 0, 0, 0], ["Co", "1c", 0.5, 0.5, 0], ["Ir", "2e", 0, 0.5, 0.5]], "relaxed_in": "r²SCAN", "starting_structure": "a calculated one from the Alexandria database"}, "values": {"filled_shells": {"V 3d": {"electrons_per_atom": 3.9, "centre_eV": -2.78, "lower_mark_eV": -5.7, "upper_mark_eV": -0.7}, "Co 3d": {"electrons_per_atom": 7.7, "centre_eV": -2.31, "lower_mark_eV": -4.8, "upper_mark_eV": -0.7}, "Ir 5d": {"electrons_per_atom": 7.9, "centre_eV": -3.76, "lower_mark_eV": -6.1, "upper_mark_eV": -1.1}}, "states_at_the_fermi_level_per_eV_per_atom": 0.58, "mean_states_per_eV_per_atom_in_ranges_from_the_fermi_level": {"−1.5 to 0 eV": 1.06, "−0.3 to 0 eV": 0.61, "0 to 0.3 eV": 0.57, "0 to 1.5 eV": 1.25}, "shares_at_the_fermi_level_percent": {"Ir 5d": 40, "V 3d": 27, "Co 3d": 26, "the rest": 7}, "states_at_the_fermi_level_per_eV_per_atom_of_its_element": {"V 3d": 0.63, "Co 3d": 0.6, "Ir 5d": 0.46}}, "ground_state": {"method": "r²SCAN", "program": "our DFT code", "energy_above_hull_meV_per_atom": 44, "magnetic_order": "antiferromagnetic"}, "notes_on_the_results": {"notes": ["Within 1.5 eV of the Fermi level the density of states, per eV and atom and averaged over about 0.1 eV, is highest (1.98) at +1.25 eV. Within 1.5 eV of the Fermi level it is lowest (0.53) at +0.15 eV."]}, "run_times": {"this_property": ["Our DFT code, r²SCAN single point with density of states (8 atoms, 490 k-points, 2,592-point k-mesh for the density of states, spin-polarised): 33 s on 16 vCPUs (AMD EPYC)."]}}